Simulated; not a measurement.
{"formula": "LaNi2As2", "space_group": "P4/nmm", "property": "plasma frequency and Fermi velocity", "method": {"name": "r²SCAN", "program": "The DFT code and BoltzTraP2 26.3.1", "known_error": "In our tests on 28 metals, its plasma frequencies missed the measured ones by 13% in the median and were mostly too high, most of all in the magnets Fe and FeSn, at 1.7 and 2.6 times the measured."}, "notes": ["BoltzTraP2 interpolated the bands from 765 irreducible k-points. The sums over the Fermi surface are at 300 K, without spin–orbit coupling. The plasma frequency is Drude's, unscreened. All electrons are taken to have one mean free path λ, which isn't calculated. Correlations that make electrons heavier are left out.", "The remaining notes are on the crystal's structure and ground state.", "A real form can lie above another if it is made at high pressure or temperature. DFT can also misrank two forms, as r²SCAN puts rutile above anatase, and hcp Co above bcc."], "caution": "The crystal's structure or ground state is in some doubt; see the notes after the results.", "values": {"plasma_frequency_eV": 3.61, "rms_fermi_velocity_1e5_m_per_s": 4.76, "resistivity_times_mean_free_path_1e-16_ohm_m2": 18.9, "lowest_plasma_frequency_eV": 2.62, "highest_plasma_frequency_eV": 4.02, "resistivity_times_mean_free_path_along_best_axis_1e-16_ohm_m2": 15.0, "resistivity_times_mean_free_path_along_worst_axis_1e-16_ohm_m2": 39.9}, "structure": {"origin_choice": 2, "cell": {"a": 4.249, "c": 9.429}, "sites": [["La", "2c", 0.25, 0.25, 0.2468], ["Ni", "2a", 0.75, 0.25, 0], ["Ni", "2c", 0.25, 0.25, 0.6148], ["As", "2b", 0.75, 0.25, 0.5], ["As", "2c", 0.25, 0.25, 0.8722]], "relaxed_in": "r²SCAN", "starting_structure": "a calculated one from the Materials Project"}, "ground_state": {"method": "r²SCAN", "program": "dft", "energy_above_hull_meV_per_atom": 10, "magnetic_order": "none"}, "notes_on_the_results": {"notes": ["The plasma frequency is 4.02 eV in the ab plane and 2.62 along c, with a root mean square of 3.61.", "The resistivity times λ is 15.0 × 10⁻¹⁶ Ω m² in the ab plane and 39.9 along c, with a harmonic mean of 18.9.", "The remaining notes are on the crystal's structure and ground state.", "The crystal lies 10 meV per atom above another structure of this formula, one from our own calculations in space group Pnma."]}, "run_times": {"this_property": ["r²SCAN single point with band energies (10 atoms, 294 k-points, bands at 56 k-points): 24 s on 4 vCPUs (AMD EPYC).", "r²SCAN single point with band energies, 6 runs (10 atoms, 294 k-points): from 10 s (bands at 126 k-points) to 28 s (bands at 765 k-points) on 16 vCPUs (AMD EPYC), summing to 1.7 min.", "BoltzTraP2, band interpolation and Boltzmann transport, 4 runs (10 atoms, 7 bands): from 7 s (56 irreducible k-points) to 9 s (288 irreducible k-points) on 4 vCPUs (Intel Xeon), summing to 32 s.", "Together these used 31 vCPU-minutes."]}}